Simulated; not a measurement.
{"formula": "AgInTe2", "space_group": "I-42d", "property": "the electronic and static permittivities, Born charges and optical vibrations at Γ", "method": {"name": "the dielectric response, starting from the crystal as relaxed in PBEsol", "program": "our DFT code", "as_run": ["Our DFT code calculated the response to a field and the vibrations at Γ by perturbation theory in PBEsol, for the relaxed crystal. The k-mesh may be coarse for the vibrations. It wasn't refined further, since a small error in their forces would change the static permittivity by under 4%."], "in_general": "Perturbation theory gives the electronic permittivity and, except in most magnets, the Born charges. Where it can't take the ground state's functional, another stands in. Harmonic vibrations give the ions' part. Against measurements, r²SCAN's electronic permittivity was typically 5% off (HSE06's 2%), at worst 31% high or 66% low, and the top frequency 3%. Across 120 crystals, r²SCAN's static permittivity was typically 4% off below 20, and 21% above. Our DFT code gives the electrons' response and force constants. A repeat uses VASP. Our own scripts take slopes where runs give only forces or Berry phases, impose symmetry and sum rules, find the modes, and apply Gonze and Lee's formulas.", "caveats": ["In our tests r²SCAN's ε∞ was 7% above measurement in GaAs, but 29% in Cu₂O, whose band edge has d states."]}, "caution": "Some of these results are doubtful; see the notes after them.", "values": {"electronic_permittivity": null, "static_permittivity": null, "refractive_index": null, "birefringence": null, "lowest_optical_vibration_at_Γ_in_cm⁻¹": null, "highest_vibration_at_Γ_without_the_longitudinal_shift_in_cm⁻¹": null, "highest_vibration_at_Γ_with_the_longitudinal_shift_in_cm⁻¹": null}, "structure": {"cell": {"a": 6.429, "c": 12.773}, "sites": [["Ag", "4a", 0, 0, 0], ["In", "4b", 0, 0, 0.5], ["Te", "8d", 0.2413, 0.25, 0.125]], "relaxed_in": "PBEsol", "starting_structure": "a measured one from the Crystallography Open Database"}, "notes_on_the_results": {"notes": ["Our DFT code calculated the response to a field and the vibrations at Γ by perturbation theory in PBEsol, for the relaxed crystal. The k-mesh may be coarse for the vibrations. It wasn't refined further, since a small error in their forces would change the static permittivity by under 4%.", "This tool's values are printed only as calculated, and are too unsure to count as results. In PBEsol the gap is only 0.08 eV, which is under the limit that we set for relying on the response to a field. The response to a field didn't converge with the k-points. Our DFT code puts the error of ε∞ at 33.", "Electronic permittivity ε∞, with the ions held: 13.50 in the plane of a and b and 15.97 along c, with a mean of 14.32. Well below the gap and above the vibrations, the mean gives a refractive index of 3.785, and the birefringence is 0.323, with the higher index for a field along c. In PBEsol, whose gaps are usually too narrow, the least direct gap is only 0.08 eV, so the index and the figures that follow from it may be too large. In our tests r²SCAN's ε∞ was 7% above measurement in GaAs, but 29% in Cu₂O, whose band edge has d states.", "Born charges in e, as means over directions: Ag +1.19, In +2.77, Te −1.98 (principal values −2.78, −1.69 and −1.47).", "Static permittivity, with the ions free and the cell held: 15.7 in the plane of a and b and 18.8 along c, with a mean of 16.7. Of the 2.41 that the ions add to the mean, 0.93 comes from the vibration at 161 cm⁻¹ (kinetic energy 50% In and 49% Te), 0.48 from that at 137 cm⁻¹ (53% Te and 41% Ag) and 0.43 from that at 162 cm⁻¹ (58% Te and 40% In). The polar vibrations' mean frequency, weighted by what each adds and taken over inverse squares, is 150 cm⁻¹. That leaves out those under 108 cm⁻¹, which together add only 0.05.", "Optical vibrations at Γ, without the longitudinal shift, in cm⁻¹: 30* (×2), 44*, 51* (×2), 52, 108* (×2), 119, 122, 122, 130, 137*, 139* (×2), 161* (×2), 162*, 163* (×2), 165. Those marked * are infrared-active. The lowest one's kinetic energy is 50% Ag and 41% Te, and the highest one's 49% Te and 49% In. With the field that a long polar wave brings, the highest frequency in any direction is 171 cm⁻¹, and that vibration's kinetic energy is 55% In and 44% Te."], "on_the_method": {"caveats": ["This tool's values are printed only as calculated, and are too unsure to count as results.", "In PBEsol, whose gaps are usually too narrow, the least direct gap is only 0.08 eV, so the index and the figures that follow from it may be too large."]}}, "run_times": {"this_calculation": ["Our DFT code, PBEsol DFPT Γ-point phonons, permittivity and Born charges with their ground state (8 atoms, 147 k-points, 320-point k-mesh for the field's response in a reduced basis): 2.1 min on 16 vCPUs (AMD EPYC).", "Our DFT code, PBEsol DFPT permittivity and Born charges with their ground state (8 atoms, 600 k-points, 1,920-point k-mesh for the field's response in a reduced basis): 4.8 min on 16 vCPUs (AMD EPYC).", "Together these used 1.9 vCPU-hours."]}}